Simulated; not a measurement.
{"subject": "A step of wet etching: the Ga–As bond of Ga(OH)₂(H₂O)–AsH₂, attacked in water by H₃O⁺ (hydrolysis), with no further water molecules", "context": "The cluster is a free molecule that stands for one site of GaAs, with no lattice to hold it. A metal starts with at most four neighbours here, fewer than it has in many solids, and so may react far more easily than its film. Its levels include its uptake of water, which is taken to be fast, so they aren't like for like with a nonmetal's. It can take up only the case's own few waters, which it shares with any second metal, so it may still have too few. The etchant is met in acid baths. Clusters and etchants are crossed systematically, so this needn't be a workable etch, and one step's rate isn't a film's etch rate.", "cluster_smiles": "[OH][Ga:1]([OH])(<-[OH2])[AsH2:2]", "etchant_smiles": "[OH3+:3]", "numbered_atoms": "1 is the centre, 2 leaves it, and 3 or an atom like it attacks. Protons on N, O, S and halogens are free to move, so the names are of the starting forms.", "total_charge": 1, "method": {"search": "A learned potential (OrbMol-v2), with a correction for the solvent that we fitted to DFT, searched at random for the complexes, intermediates and saddles, with protons passing directly or by way of the other molecules. It kept only paths on which the named etchant breaks the named bond, though a water may bind the centre too, and which leave the cluster's other bonds whole. So an attack by another of the molecules, on another bond or on a capping group may be faster. Most of that search ran on a quicker network that we taught to copy the potential, which then refined the lowest. A second search tried more of the waters on each metal, and other ways of sharing them and their protons, at the minima and saddles of the likelier paths, and a third did so again at those that then seemed to decide the barrier. DFT converged those that seemed clearly lower, and ωB97M-V chose among them. B3LYP-D4 binds each of a metal's ligands about 10 kJ/mol more weakly than ωB97M-V. That, and its liking for H₃O⁺, were then allowed for in choosing those forms, the paths and the side wells. All structures are closed shells, so no path by way of radicals, or of the solid's own electrons and holes, was searched.", "structures_and_vibrations": "B3LYP-D4 in PySCF, in a C-PCM continuum of water with SMD's radii (but at least 2 Å for metals), then converged the lowest candidates, followed each saddle downhill to both its ends by relaxations in short steps, and gave the vibrations, by differences of its forces. Its basis is def2-SVP on H to F, and def2-TZVP on heavier atoms without the main groups' f functions, with diffuse functions on N, chalcogens and halogens. Every structure, vibration and energy here is from DFT or beyond. ", "energies": "Final energies are single points by PySCF, in the def2-TZVPD basis with density fitting, in SMD's continuum of water at 25 °C, with SMD18's radii for Br and I and at least 2 Å for each metal. Elements past Kr have def2's scalar-relativistic core potentials, and there is no other relativity, no spin–orbit coupling and no counterpoise correction. The second continuum is C-PCM, with 1.2 times the van der Waals radii (1.32 Å for H, and at least 2.4 Å for metals) and no surface tensions. The values in a vacuum are on the same structures. There most ions with two or more negative charges don't bind their last electrons, which only the basis holds in. CCSD(T) is a composite estimate of its basis limit in a vacuum, with ωB97M-V's solvation energy added: Hartree–Fock in quadruple zeta, MP2's correlation extrapolated from triple and quadruple zeta (both by PySCF), and Psi4's DLPNO-CCSD(T) less its local MP2 in triple zeta, with its normal cut-offs, but for a tight one on pairs and looser ones on triples. The bases are jun-cc-pV(n+d)Z for H, B to F and Al to Cl, cc-pwCVnZ for the d block, and aug-cc-pwCVnZ less its highest diffuse shell for the heavier p block, with core potentials from Cu on. The d block's outer cores and the heavier p block's d shells are correlated, and other cores are frozen. On 14 small reactions of ours, the local approximation was 0.014 eV (0.6% of their mean size) from canonical CCSD(T) on average, and at most 0.04 eV (3%), and bound every complex a little too weakly.", "charges_and_bond_orders": "Charges, Wiberg's bond orders (both in intrinsic atomic orbitals) and frontier levels are ωB97M-V's in SMD. Atoms are numbered by their lines in that point's own structure, and angles are in degrees.", "free_energies": "A free energy adds to each method's energy the zero-point and thermal terms of a rigid rotor and harmonic oscillator, with Grimme's free-rotor entropy for soft modes, at 1 mol/L. Each state is the lowest arrangement that was found for it, with no symmetry number or entropy of conformers, so values are for one bond. Changes of conformer and of hydrogen bonds, the moves of protons away from an intermediate's centre or within the reactants' and products' complexes, and a metal's uptake of water are all taken to be fast.", "barriers_and_rates": "The barrier is the largest rise in free energy along the path, from the separate reactants, their complex, or any intermediate that is reached before that rise's top. B3LYP-D4, with estimated thermal terms, judges which minima off the path are so reached. But where such a minimum seemed deep enough to raise the barrier, and its way in lay within about 30 kJ/mol of that top, ωB97M-V at 25 °C settles it for all methods. Every method's barrier is along the path that is lowest by ωB97M-V, which needn't be its own lowest. Rates are Eyring's, with no tunnelling or recrossing. The continuum is that of pure water at 25 °C at every temperature, which is a rough stand-in for a hot or concentrated bath, and its own entropy is counted in the energy. Bringing molecules together costs a gas's entropy here, so a barrier from the separate reactants probably grows too fast with temperature, by roughly 15 kJ/mol in 100 K, and these rates give no reliable activation energy."}, "known_errors": "These calculations missed their check against measurements, in every method. On 31 measured rates of molecules in water, ωB97M-V's barriers are 13 kJ/mol (17%) off on average, which is over a hundredfold in rate. It orders 49 of 53 clearly different pairs of molecules' rates rightly, but its differences are about as far off as the measured ones are large. Against 19 etch rates of Si, Ge and their compounds, each taken as one site's barrier, it's 27 kJ/mol (30%) off, and orders only 16 of 21 clear pairs rightly, so it doesn't predict selectivities. Its 22 activation energies are 30 kJ/mol (51%) too low on average. No molecule tested an oxidation, fluoride's attack on Si, or any bond of Si or Ge but Si–O, and nothing tested HfO₂, ZrO₂, a low-k film or any III–V compound but AlN. For metals, ωB97M-V's barriers are 15 kJ/mol (29%) too low on average for eight exchanges on dissolved Al and Ga. Against nine etch rates of metals' oxides they are 44 (54%) too low, and order only 8 of 14 clear pairs rightly. The continuum alone hydrates a small ion too weakly, so with few waters the separate reactants lie too high, by tens of kJ/mol where there are none, and the levels above them are too low. The barrier can still be much higher, with so little water to carry a proton or hydrate the group that leaves. Water's own path also runs in such a bath, so a barrier above water's doesn't mean that this etchant slows the step. In our own tests, three new searches in place of the one, with an earlier and less thorough way of following them up, moved 102 barriers by 4 kJ/mol (6%) on average, 13 of them by over 10, and by at most 26. Converging and vibrating the structures again in a triple-zeta basis on every atom moved 21 smaller cases' barriers by 1.2 kJ/mol (1.4%) on average, and by at most 4. The forces leave out the grid's response. Adding it, on a finer grid, moved 34 structures' free energies by 0.3 kJ/mol on average (0.4% of a typical barrier), and by at most 3.", "separate_reactants": {"about": "The zero of every level is the cluster alone at 1 mol/L, and the etchant together with its waters at 1 mol/L, each in the continuum. Its metal has taken up no more water there, so the other levels include any that it then binds.", "cluster": {"centre": "Ga2", "centre's_charge": 1.08, "centre's_neighbours": [{"atoms": "Ga2–As5", "group": "AsH₂, which leaves", "length_ang": 2.428, "bond_order": 0.95, "charge": -0.14}, {"atoms": "Ga2–O1", "group": "OH", "length_ang": 1.856, "bond_order": 0.68, "charge": -0.94, "hydrogen_bonds_accepted": 0, "angle_from_the_leaving_atom": 122}, {"atoms": "Ga2–O3", "group": "OH₂", "length_ang": 2.097, "bond_order": 0.33, "charge": -0.68, "hydrogen_bonds_accepted": 0, "angle_from_the_leaving_atom": 106}, {"atoms": "Ga2–O4", "group": "OH", "length_ang": 1.854, "bond_order": 0.68, "charge": -0.94, "hydrogen_bonds_accepted": 0, "angle_from_the_leaving_atom": 123}], "highest_filled_eV": -8.891, "lowest_empty_eV": 0.555}, "etchant_with_its_waters": {"molecules": "H₃O⁺", "highest_filled_eV": -15.674}}, "mechanism": "hydrolysis, in which the metal's uptake of water isn't counted as a step of its own", "lowest_path_found": [{"point": "the reactants' complex", "molecules": "AsGaH₇O₃⁺ + H₂O", "free_energy_at_25_C_kJ_per_mol": {"ωB97M-V": -63.5, "PBE0-D3(BJ)": -69.0, "r²SCAN-D4": -64.2, "LC-ωPBE-D3(BJ)": -61.7, "CCSD(T)": -61.5, "ωB97M-V in C-PCM": -78.2}, "energy_without_thermal_terms_by_ωB97M-V_kJ_per_mol": -107.4, "centre": "Ga2", "centre's_charge": 1.1, "centre's_neighbours": [{"atoms": "Ga2–As5", "group": "AsH₂, which leaves", "length_ang": 2.409, "bond_order": 1.02, "charge": -0.07}, {"atoms": "Ga2–O1", "group": "OH₂", "length_ang": 2.026, "bond_order": 0.39, "charge": -0.69, "hydrogen_bonds_accepted": 0, "angle_from_the_leaving_atom": 115}, {"atoms": "Ga2–O3", "group": "OH₂", "length_ang": 2.012, "bond_order": 0.41, "charge": -0.68, "hydrogen_bonds_accepted": 0, "angle_from_the_leaving_atom": 113}, {"atoms": "Ga2–O4", "group": "OH", "length_ang": 1.834, "bond_order": 0.72, "charge": -0.93, "hydrogen_bonds_accepted": 0, "angle_from_the_leaving_atom": 131}], "imaginary_modes_counted_as_real_per_cm": ["16i"]}, {"point": "saddle 1", "what": "Between the two ends of its descents, H14 moves from O6 to As5.", "unstable_mode_per_cm": "1037i", "that_mode_mostly_changes": ["O6–H14", "As5–H14"], "free_energy_at_25_C_kJ_per_mol": {"ωB97M-V": 15.6, "PBE0-D3(BJ)": 0.5, "r²SCAN-D4": 2.1, "LC-ωPBE-D3(BJ)": 0.9, "CCSD(T)": 23.2, "ωB97M-V in C-PCM": 13.0}, "energy_without_thermal_terms_by_ωB97M-V_kJ_per_mol": -11.4, "centre": "Ga2", "centre's_charge": 1.16, "centre's_neighbours": [{"atoms": "Ga2–As5", "group": "AsH₃, which leaves", "length_ang": 2.426, "bond_order": 0.84, "charge": 0.09}, {"atoms": "Ga2–O1", "group": "OH", "length_ang": 1.84, "bond_order": 0.71, "charge": -0.93, "hydrogen_bonds_accepted": 0, "angle_from_the_leaving_atom": 120}, {"atoms": "Ga2–O3", "group": "OH", "length_ang": 1.838, "bond_order": 0.71, "charge": -0.93, "hydrogen_bonds_accepted": 0, "angle_from_the_leaving_atom": 123}, {"atoms": "Ga2–O4", "group": "OH₂", "length_ang": 2.057, "bond_order": 0.35, "charge": -0.68, "hydrogen_bonds_accepted": 0, "angle_from_the_leaving_atom": 101}], "other_changing_bonds": [{"atoms": "As5–H14", "length_ang": 1.767, "bond_order": 0.53}, {"atoms": "O6–H14", "length_ang": 1.248, "bond_order": 0.38}], "other_imaginary_modes_counted_as_real_per_cm": ["95i"]}, {"point": "intermediate 1", "what": "an intermediate with the bond whole, and no new group other than water on the metal", "molecules": "AsGaH₇O₃⁺ + H₂O", "free_energy_at_25_C_kJ_per_mol": {"ωB97M-V": -36.4, "PBE0-D3(BJ)": -43.7, "r²SCAN-D4": -40.9, "LC-ωPBE-D3(BJ)": -52.6, "CCSD(T)": -29.1, "ωB97M-V in C-PCM": -32.9}, "energy_without_thermal_terms_by_ωB97M-V_kJ_per_mol": -77.2, "centre": "Ga2", "centre's_charge": 1.24, "centre's_neighbours": [{"atoms": "Ga2–As5", "group": "AsH₃, which leaves", "length_ang": 2.458, "bond_order": 0.73, "charge": 0.42}, {"atoms": "Ga2–O1", "group": "OH", "length_ang": 1.826, "bond_order": 0.74, "charge": -0.92, "hydrogen_bonds_accepted": 0, "angle_from_the_leaving_atom": 116}, {"atoms": "Ga2–O3", "group": "OH₂", "length_ang": 1.986, "bond_order": 0.41, "charge": -0.7, "hydrogen_bonds_accepted": 0, "angle_from_the_leaving_atom": 104}, {"atoms": "Ga2–O4", "group": "OH", "length_ang": 1.842, "bond_order": 0.69, "charge": -0.89, "hydrogen_bonds_accepted": 1, "angle_from_the_leaving_atom": 115}], "imaginary_modes_counted_as_real_per_cm": ["50i"]}, {"point": "saddle 2", "what": "Between the two ends of its descents, Ga2–As5 breaks.", "unstable_mode_per_cm": "57i", "that_mode_mostly_changes": ["Ga2–As5"], "free_energy_at_25_C_kJ_per_mol": {"ωB97M-V": -32.0, "PBE0-D3(BJ)": -27.0, "r²SCAN-D4": -29.7, "LC-ωPBE-D3(BJ)": -34.8, "CCSD(T)": -26.5, "ωB97M-V in C-PCM": -31.7}, "energy_without_thermal_terms_by_ωB97M-V_kJ_per_mol": -62.4, "centre": "Ga2", "centre's_charge": 1.43, "centre's_neighbours": [{"atoms": "Ga2–As5", "group": "AsH₃, which leaves", "length_ang": 3.604, "bond_order": 0.09, "charge": 0.14}, {"atoms": "Ga2–O1", "group": "OH", "length_ang": 1.808, "bond_order": 0.75, "charge": -0.91, "hydrogen_bonds_accepted": 0, "angle_from_the_leaving_atom": 80}, {"atoms": "Ga2–O3", "group": "OH", "length_ang": 1.808, "bond_order": 0.76, "charge": -0.91, "hydrogen_bonds_accepted": 0, "angle_from_the_leaving_atom": 84}, {"atoms": "Ga2–O4", "group": "OH₂", "length_ang": 1.98, "bond_order": 0.4, "charge": -0.67, "hydrogen_bonds_accepted": 0, "angle_from_the_leaving_atom": 71}, {"atoms": "Ga2–O6", "group": "OH₂", "length_ang": 1.956, "bond_order": 0.43, "charge": -0.66, "hydrogen_bonds_accepted": 0, "angle_from_the_leaving_atom": 167}], "other_imaginary_modes_counted_as_real_per_cm": ["28i"]}, {"point": "the products' complex", "molecules": "GaH₆O₄⁺ + AsH₃", "free_energy_at_25_C_kJ_per_mol": {"ωB97M-V": -33.8, "PBE0-D3(BJ)": -32.1, "r²SCAN-D4": -33.1, "LC-ωPBE-D3(BJ)": -38.8, "CCSD(T)": -29.0, "ωB97M-V in C-PCM": -31.4}, "energy_without_thermal_terms_by_ωB97M-V_kJ_per_mol": -65.0, "centre": "Ga2", "centre's_charge": 1.46, "centre's_neighbours": [{"atoms": "Ga2–As5", "group": "AsH₃, which leaves", "length_ang": 4.072, "bond_order": 0, "charge": 0.14}, {"atoms": "Ga2–O1", "group": "OH", "length_ang": 1.805, "bond_order": 0.77, "charge": -0.91, "hydrogen_bonds_accepted": 0}, {"atoms": "Ga2–O3", "group": "OH₂", "length_ang": 1.972, "bond_order": 0.41, "charge": -0.66, "hydrogen_bonds_accepted": 0}, {"atoms": "Ga2–O4", "group": "OH₂", "length_ang": 1.958, "bond_order": 0.42, "charge": -0.67, "hydrogen_bonds_accepted": 0}, {"atoms": "Ga2–O6", "group": "OH", "length_ang": 1.805, "bond_order": 0.77, "charge": -0.91, "hydrogen_bonds_accepted": 0}]}], "barrier": {"at_25_C_kJ_per_mol": {"ωB97M-V": 79.1, "PBE0-D3(BJ)": 69.5, "r²SCAN-D4": 66.3, "LC-ωPBE-D3(BJ)": 62.6, "CCSD(T)": 84.7, "ωB97M-V in C-PCM": 91.3}, "range_over_the_methods_kJ_per_mol": 28.7, "that_range_as_percent_of_ωB97M-V's_barrier": 36, "by_ωB97M-V_it_runs": "from the reactants' complex to saddle 1", "its_parts_by_ωB97M-V_kJ_per_mol": {"energy_in_a_vacuum": 154.7, "the_continuum": -58.6, "zero_point_energy": -16.3, "thermal_enthalpy": 0.2, "minus_T_times_entropy": -0.8}, "the_same_rise_by_the_structures'_B3LYP-D4_kJ_per_mol": 76.7}, "rates": [{"celsius": 25, "barrier_by_ωB97M-V_kJ_per_mol": 79.1, "log10_of_the_rate_per_second_with_1_mol_per_L_of_etchant": {"ωB97M-V": -1.1, "PBE0-D3(BJ)": 0.6, "r²SCAN-D4": 1.2, "LC-ωPBE-D3(BJ)": 1.8, "CCSD(T)": -2.0, "ωB97M-V in C-PCM": -3.2}}, {"celsius": 80, "barrier_by_ωB97M-V_kJ_per_mol": 78.9, "log10_of_the_rate_per_second_with_1_mol_per_L_of_etchant": {"ωB97M-V": 1.2, "PBE0-D3(BJ)": 2.6, "r²SCAN-D4": 3.1, "LC-ωPBE-D3(BJ)": 3.6, "CCSD(T)": 0.4, "ωB97M-V in C-PCM": -0.6}}, {"celsius": 160, "barrier_by_ωB97M-V_kJ_per_mol": 78.7, "log10_of_the_rate_per_second_with_1_mol_per_L_of_etchant": {"ωB97M-V": 3.5, "PBE0-D3(BJ)": 4.6, "r²SCAN-D4": 5.0, "LC-ωPBE-D3(BJ)": 5.5, "CCSD(T)": 2.8, "ωB97M-V in C-PCM": 2.0}}], "net_reaction": {"about": "That bond's reaction with the neutral reagent, between separate molecules in the continuum with no explicit water, each at 1 mol/L but for water, which is pure. Against eight measured equilibria, ωB97M-V's net reactions are 28 kJ/mol (109%) too favourable for the four in which HF replaces a borate's OH, and 6 (47%) off on average for the rest.", "smiles": "O + [OH][Ga]([OH])(<-[OH2])[AsH2] >> [AsH3] + [OH][Ga]([OH])([OH])<-[OH2]", "free_energy_at_25_C_kJ_per_mol": {"ωB97M-V": -3.9, "PBE0-D3(BJ)": 5.7, "r²SCAN-D4": -3.4, "LC-ωPBE-D3(BJ)": -3.9, "CCSD(T)": -2.5, "ωB97M-V in C-PCM": -4.3}, "energy_without_thermal_terms_by_ωB97M-V_kJ_per_mol": 14.1}, "starts_in_the_search": 10753, "series": ["Ga(OH)₂(H₂O) bound to an element of group V, in which what changes is the group that leaves", "M(OH)₂(H₂O)–AsH₂, in which what changes is the element M", "Ga(OH)₂(H₂O)–AsH₂ with each etchant"], "structures_ang": {"the separate cluster": ["O 1.204 1.830 0.206", "Ga 0.105 0.478 -0.433", "O -0.895 -0.061 1.330", "O -1.271 1.436 -1.225", "As 0.986 -1.588 -1.354", "H 2.050 1.479 0.519", "H -0.441 -0.756 1.840", "H -1.039 0.674 1.952", "H -1.886 0.853 -1.692", "H 1.527 -2.030 0.004", "H -0.340 -2.316 -1.146"], "the reactants' complex": ["O -0.767 -0.850 0.744", "Ga -0.618 0.808 -0.412", "O 1.308 0.444 -0.872", "O -1.335 0.182 -1.981", "As -0.929 2.891 0.756", "O 1.482 -2.104 -0.050", "H -0.778 -0.664 1.699", "H 1.948 1.045 -0.453", "H -0.014 -1.482 0.581", "H -2.234 0.514 -2.119", "H -2.445 2.713 0.736", "H -0.788 2.197 2.108", "H 1.434 -2.828 -0.695", "H 1.587 -0.486 -0.644", "H 2.148 -2.378 0.602"], "saddle 1": ["O 0.686 2.589 -0.843", "Ga -0.303 1.494 0.256", "O -1.399 2.620 1.209", "O 1.020 0.947 1.733", "As -1.020 -0.686 -0.532", "O 0.960 -2.895 -1.065", "H 1.212 2.083 -1.480", "H -2.064 2.131 1.716", "H 1.485 1.689 2.162", "H 1.711 0.319 1.457", "H -2.098 -1.078 0.445", "H -1.878 -0.360 -1.726", "H 0.836 -3.199 -1.985", "H 0.122 -1.995 -0.849", "H 0.731 -3.656 -0.499"], "intermediate 1": ["O -1.630 -1.474 1.319", "Ga -0.581 -0.234 0.486", "O 0.796 -1.237 -0.535", "O -1.440 0.604 -0.911", "As 0.735 1.243 1.945", "O 0.086 -0.470 -2.905", "H -1.227 -1.806 2.136", "H 0.797 -2.200 -0.394", "H 0.697 0.141 -3.346", "H -1.523 1.561 -0.781", "H -0.084 2.263 2.671", "H 1.484 0.529 3.024", "H 1.776 2.041 1.227", "H -0.551 0.100 -2.407", "H 0.665 -1.063 -1.528"], "saddle 2": ["O 0.654 1.877 -0.223", "Ga 0.990 0.162 0.237", "O 0.625 -0.739 1.762", "O 0.576 -0.944 -1.352", "As -2.582 0.023 -0.224", "O 2.935 -0.005 0.117", "H -0.298 2.025 -0.342", "H -0.331 -0.785 1.923", "H 3.432 0.759 -0.232", "H 0.885 -1.869 -1.324", "H -3.033 1.476 -0.254", "H -2.956 -0.174 1.238", "H -3.906 -0.514 -0.749", "H 3.403 -0.315 0.914", "H -0.396 -0.975 -1.490"], "the products' complex": ["O -0.730 0.540 1.986", "Ga 0.816 0.655 1.061", "O 0.436 1.570 -0.645", "O 1.033 -1.190 0.442", "As -1.699 -1.454 -1.349", "O 2.423 1.359 1.485", "H -0.916 1.343 2.496", "H -0.249 1.156 -1.205", "H 0.277 -1.483 -0.140", "H 1.858 -1.388 -0.037", "H -2.052 -0.113 -1.974", "H -2.013 -2.263 -2.595", "H -3.060 -1.658 -0.707", "H 1.202 1.753 -1.220", "H 2.675 1.173 2.402"]}, "run_times": ["search by a learned potential (OrbMol-v2) plus a model of solvation, 4 runs (11 to 15 atoms): 94 to 1,245 s each on 16 vCPUs (AMD EPYC).", "convergence of saddles, with the descents to their ends, by B3LYP-D4 in C-PCM water, in PySCF, 3 runs (15 atoms): 468 to 920 s each on 4 vCPUs (AMD EPYC, Intel Xeon).", "relaxation of the lowest candidates by B3LYP-D4 in C-PCM water, in PySCF, 8 runs (3 to 15 atoms): 15 to 390 s each on 4 vCPUs (AMD EPYC, Intel Xeon).", "vibrations by B3LYP-D4 in C-PCM water, in PySCF, 5 runs (15 atoms): 133 to 215 s each on 16 vCPUs (AMD EPYC, Intel Xeon).", "def2-TZVPD single points in PySCF, in four functionals in SMD water, and in ωB97M-V also in C-PCM and a vacuum, 10 runs (3 to 15 atoms): 18 to 281 s each on 4 vCPUs (AMD EPYC).", "vibrations by B3LYP-D4 in C-PCM water, in PySCF, 5 runs (3 to 11 atoms): 7 to 272 s each on 4 vCPUs (AMD EPYC, Intel Xeon).", "search by a learned potential (OrbMol-v2) plus a model of solvation, 4 runs (3 to 10 atoms): 10 to 220 s each on 4 vCPUs (AMD EPYC)."]}